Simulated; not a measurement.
{"film": "amorphous In–Ga–Zn oxide (In:Ga:Zn = 1:4:1)", "defect": "one H in an oxygen vacancy", "method": "Plane-wave PAW DFT in VASP 6.6.1, with the potentials In_d, Ga_d_GW, Zn, O and H, at 450 eV, in a periodic amorphous cell of about 72 metal atoms, made self-consistent at the one k-point (¼, ¼, ¼). Each run begins with a rough one in PBEsol, which in a charged cell gives a BRMIX warning, as it starts from neutral atoms. Every run is a single point at a structure that r²SCAN relaxed in our DFT code, in a cell that a learned potential had quenched. A defect's structure is a minimum from a search about one site. It needn't be the lowest there, nor its charge the stable one. The cell has one defect for about 100 O, and a uniform background cancels any charge. Its O are matched to the perfect film's by the least movement, which also names any vacant site, and a distance from the defect is from the nearest of that site and its H. r²SCAN and LAK are meta-GGAs, and HSE06 is a screened hybrid. A shift is a core electron's binding energy, as XPS sees it, less its element's mean in the perfect cell. An initial-state shift has no hole, and is that of the depth of r²SCAN's 1s level, for the metals too. A shift with the hole comes from the cost in total energy of taking an electron from one atom's O 1s, In 3d, Ga 2p or Zn 2p shell and out of the cell, while the valence electrons relax, without spin, and the atoms and the other core electrons are held. That cost less the 1s level's depth is set against its mean over eight O, or two atoms of that metal, drawn at random from the perfect cell, and the difference is added to the initial-state shift. A defect's cell is aligned with the perfect one on the levels of the half of the atoms that lie furthest from the defect. The atoms described are any hydroxyl's O, the nearest metal to any H on metal and, where electrons are trapped, the nearby metal or pair of metals whose spheres gain most s electrons in r²SCAN. Beside an H, those must also match the metals that hold the electrons in our DFT code. If that leaves no O or no metal, the most changed one is added, which is that within 4 Å whose 1s level the defect moves most, up or down. In, Ga and Zn count as bonded to O within 2.65, 2.35 and 2.5 Å, and to H within 2.45, 2.2 and 2.25, and H to O within 1.3.", "film's_making": "The film is modelled by 8 cubic, periodic and stoichiometric cells of 174 atoms, with no surface and no hydrogen of their own. A learned potential cooled each from a melt, at 10 K/ps from 1,900 to 700 K, at no pressure. r²SCAN relaxed the cells to zero pressure, though a cube keeps a shear stress of about 1 GPa, and aged them: it put a vacancy (neutral, and +2) or a proton at each O, or a hydride beside each metal atom, relaxed, undid that and relaxed again, and kept any form that was over 0.04 eV lower with no O–O or metal–metal bond. A wider search can still find lower ones. A sputtered or ALD film isn't made so, and its structure may differ.", "known_errors": "An initial-state shift can have the wrong sign beside a defect: in our first 450 or so defects, r²SCAN's hole added 0.4 to 1.0 eV at a hydroxyl, and took 0.3 to 1.0 eV from a metal with trapped electrons, 0.2 ± 0.1 from a hydride's metal and 0.1 ± 0.2 from an O beside a vacancy. Beside a charged defect that was alone, with no free carriers, the shifts would be roughly 0.2 eV higher for each positive charge and lower for each negative one, which can be 100% of them, and that isn't added. The few drawn atoms leave the zero of the shifts with a hole unsure by about 0.04 eV, or 8% of a shift of 0.5 eV. In five defects' cells, a cutoff of 600 eV or four k-points moved r²SCAN's shifts by at most 0.01 eV, or 2% of their mean size. Between gases, such shifts were within about 5% of those of PySCF with all electrons, though each metal had only two or three gases. No larger cell was tried, and no second code has repeated a film.", "lab_check": "Against hydroxyls' measured O 1s shifts in eight crystalline hydroxides and oxyhydroxides, r²SCAN's were 14% (0.16 eV) off on average, mostly too small, which passes our bar of 25%. LAK's and HSE06's were 12% off. In amorphous InGaZnO₄, ZnGa₂O₄ and ZnAl₂O₄, seven separations of O 1s from a metal's line, less the same in that metal's own oxide, were 92% (0.23 eV) off in r²SCAN, which misses that bar, though the sources themselves scatter by 0.1 to 0.3 eV. The shifts of metal–metal bonds in GaSe and InSe had the right sign and were 33% too small, but are too few for a test. No shift at a vacancy or a hydride was checked.", "series": "XPS shifts: single H atoms in oxygen vacancies in amorphous In–Ga–Zn oxide (In:Ga:Zn = 1:4:1)", "cell": {"name": "cell 8, site 169", "atoms_with_no_defect": "In12 Ga48 Zn12 O102", "side_Å": 12.8, "film's_density_g/cm³": 5.53}, "charge": "+1", "hydrogen_is": "H on metal", "metals_about_the_vacant_site_in_the_perfect_film": "InGa2Zn", "atoms_within_4_Å_of_the_defect_or_described_below,_by_their_numbers_in_this_cell,_xyz_in_Å": "the vacant site: 0.04 0.07 0.25; H 173: 0.00 0.00 0.00; Ga 58: -0.16 -0.74 -1.39; In 5: -1.22 -1.20 1.69; O 97: -1.31 -2.16 -1.12; O 125: 1.47 -1.75 -1.59; Ga 36: 0.46 2.83 0.61; Zn 62: 2.69 -0.94 -0.28; O 149: 0.60 2.54 -1.25; O 95: -1.10 2.43 1.52; O 127: -1.09 0.18 -2.72; O 83: -2.83 -0.37 0.75; O 165: 2.73 0.92 -0.84; O 155: 0.37 -0.93 3.06; O 124: 1.77 2.08 1.65; O 85: 0.29 -2.81 1.11; O 92: 2.57 -0.93 1.62; Zn 71: 1.45 0.75 3.02; O 171: -2.18 2.07 -1.43; Ga 39: -0.57 2.03 -2.62; Ga 22: 1.58 -2.38 2.48; Ga 12: -2.89 0.53 -2.26; O 104: -2.15 0.28 3.24; Ga 45: 3.29 1.89 0.62; In 9: 0.10 -3.72 -0.79; Ga 51: 2.32 1.94 -2.36", "atoms": [{"line": "O 1s of atom 125", "is": "the most changed O within 4 Å", "neighbours_(and_how_many_O_each_metal_has)": "Ga at 1.93 Å (3 O), Ga at 1.93 Å (4 O), Zn at 1.96 Å (4 O), In at 2.53 Å (6 O)", "from_the_defect_Å": 2.78, "in_the_perfect_film": "Ga at 1.83 Å (4 O), Zn at 1.88 Å (4 O), In at 2.15 Å (6 O)", "moved_from_there_Å": 0.49, "initial-state_shift_in_r²SCAN_eV": 0.92, "of_which_the_change_from_the_perfect_film_eV": 1.46, "shift_with_the_hole_eV": {"r²SCAN": 0.78, "LAK": 0.82, "HSE06": 0.79}}, {"line": "Ga 2p of atom 58", "is": "the nearest metal to an H on metal", "neighbours": "O at 1.84, 1.87 and 1.93 Å; H at 1.58 Å; nearest metal In at 3.05 Å", "from_the_defect_Å": 1.58, "in_the_perfect_film": "O at 1.88, 1.92, 1.95, 1.97 and 1.99 Å; nearest metal Ga at 2.79 Å", "moved_from_there_Å": 1.48, "initial-state_shift_in_r²SCAN_eV": 0.68, "of_which_the_change_from_the_perfect_film_eV": 0.5, "shift_with_the_hole_eV": {"r²SCAN": 0.53, "LAK": 0.54, "HSE06": 0.53}}], "other_atoms_within_4_Å": {"columns": "the atom (and its neighbours), its distance from the defect in Å, its initial-state shift in r²SCAN, and the change in that from the perfect film, in eV", "rows": ["In 5 (5 O and 1 H, was 6 O) 2.30 0.21 0.25", "O 97 (InGa2) 2.76 0.09 0.50", "Ga 36 (4 O) 2.82 0.48 0.29", "Zn 62 (4 O) 2.86 0.53 0.91", "O 149 (Ga3Zn) 2.89 0.42 0.31", "O 95 (InGa2) 2.91 0.31 0.39", "O 127 (Ga3) 2.93 0.56 0.22", "O 83 (In2Ga, was In2Ga2) 2.94 -0.31 -0.38", "O 165 (Ga2Zn) 3.00 -0.18 0.22", "O 155 (In2GaZn) 3.00 -0.09 0.20", "O 124 (Ga2Zn) 3.00 0.37 0.28", "O 85 (In2Ga2) 3.02 -0.01 0.14", "O 92 (Ga2Zn2) 3.05 -0.03 0.37", "Zn 71 (5 O) 3.19 0.16 0.07", "O 171 (In2Ga2, was InGa2) 3.33 -0.04 0.45", "Ga 39 (5 O) 3.37 0.17 0.23", "Ga 22 (5 O, was 6 O) 3.65 0.07 0.11", "Ga 12 (4 O) 3.71 0.40 0.18", "O 104 (In3Ga) 3.71 -0.22 -0.19", "Ga 45 (4 O) 3.75 0.05 0.23", "In 9 (6 O) 3.80 -0.03 0.46", "Ga 51 (5 O) 3.84 0.24 0.21"]}, "initial-state_shifts_in_r²SCAN_of_the_cell's_101_O": {"mean_change_from_the_perfect_film_of_the_13_within_4_Å_eV": 0.3, "greatest_eV": {"here": 1.3, "at_the_same_sites_in_the_perfect_film": 0.79}, "number_over_+0.8_eV": {"here": 3, "at_the_same_sites_in_the_perfect_film": 0}}, "rough_addition_to_the_shifts_beside_the_defect_if_it_were_alone,_with_no_background_or_free_carriers,_as_a_point_charge_in_the_film's_calculated_static_permittivity_eV": 0.22, "mean_seconds_for_one_hole_on_16_vCPUs,_with_the_last_two_starting_from_r²SCAN's_orbitals": {"the start in PBEsol": 299, "r²SCAN": 522, "LAK": 552, "HSE06": 3164}, "run_times": ["r²SCAN ground state, with core levels and field gradients, in VASP, 2 runs (174 atoms): 707 to 799 s each on 16 vCPUs (AMD EPYC).", "single points with a core hole in r²SCAN, then LAK, then HSE06, in VASP, 2 runs (174 atoms): 3,789 to 5,289 s each on 16 vCPUs (AMD EPYC, Intel Xeon).", "LAK ground state, with core levels and field gradients, in VASP (174 atoms): 892 s on 16 vCPUs (AMD EPYC).", "HSE06 ground state, with core levels and field gradients, in VASP (174 atoms): 4,010 s on 16 vCPUs (AMD EPYC)."]}